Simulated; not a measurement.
{"formula": "NiPdZn2", "space_group": "P4/mmm", "property": "Bader charges", "method": {"name": "r²SCAN, with Bader's analysis of the density", "program": "our DFT code", "known_error": "In our tests on over 100 crystals, our DFT code's and VASP's mean charges of an element differed by 0.01 e in the median, and by about 0.3 e at most, in perchlorates, where our DFT code's match a calculation with all the electrons."}, "notes": ["A Bader charge is not an oxidation state: in a salt it's usually smaller, and in an alloy it also counts how the atoms share the space.", "Our own script averages the atoms' charges, and gives any maximum of the density on a bond between two like atoms of a non-metal or metalloid to those atoms.", "Electrons between the atoms, as in an electride, count as an atom's unless the density has a maximum there."], "structure": {"cell": {"a": 2.819, "c": 6.42}, "sites": [["Ni", "1a", 0, 0, 0], ["Pd", "1b", 0, 0, 0.5], ["Zn", "2h", 0.5, 0.5, 0.2318]], "relaxed_in": "r²SCAN", "starting_structure": "a calculated one from the Alexandria database"}, "values": {"mean_charges_e": {"Ni": -0.25, "Pd": -0.44, "Zn": 0.35}, "mean_basin_volumes_Å3": {"Ni": 12.4, "Pd": 16.1, "Zn": 11.2}}, "ground_state": {"method": "r²SCAN", "program": "our DFT code", "energy_above_hull_meV_per_atom": 21, "magnetic_order": "none"}, "run_times": {"this_property": ["Our DFT code, r²SCAN single point with Bader charges (4 atoms, 4,046 k-points): 17 s on 4 vCPUs (AMD EPYC)."]}}